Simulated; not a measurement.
{"formula": "La2MnAgN", "space_group": "P4/mmm", "property": "electric field gradients and quadrupole couplings", "method": {"name": "r²SCAN", "program": "dft", "known_error": "In our tests on 74 crystals, none a known magnet or with a U, 83 quadrupole couplings lay typically 10% from the measured ones, but small ones can be far off, and in four salts with nearly degenerate d orbitals Fe's Mössbauer splittings were mostly 1.6 to 3 times too large."}, "notes": ["The gradients are for atoms at rest. Vzz is the tensor's principal value of largest size. A coupling is the size of eQVzz/h, for the isotope's tabulated quadrupole moment Q (Stone, IAEA, INDC(NDS)-0833, 2021).", "The gradients are those of the magnetic state, whose order, uneven filling of the orbitals or slight distortion can give a site a gradient or an asymmetry that the structure's symmetry forbids. Where it makes a site's atoms differ, the largest is given. An NQR line leaves out the hyperfine field of that order, which would split it.", "The remaining notes are on the crystal's structure and ground state.", "r²SCAN can give a metal moments that are too large, or that the real one lacks, and can choose the wrong order."], "caution": "Some of these results are doubtful; see the notes after them.", "values": {"sites": {"La": {"Vzz_1e21_V_per_m2": -21.1, "asymmetry": 0.02, "isotope": "139La", "quadrupole_coupling_size_MHz": 105, "highest_NQR_line_MHz": 22.5}, "Mn": {"Vzz_1e21_V_per_m2": -15.4, "asymmetry": 0.0, "Vzz_axis": "along c (towards a neighbouring N)", "isotope": "55Mn", "quadrupole_coupling_size_MHz": 123, "highest_NQR_line_MHz": 36.8}, "Ag": {"Vzz_1e21_V_per_m2": 1.97, "asymmetry": 0.0}, "N": {"Vzz_1e21_V_per_m2": -0.23, "asymmetry": 0.0, "isotope": "14N", "quadrupole_coupling_size_MHz": 0.112, "highest_NQR_line_MHz": 0.084}}}, "structure": {"cell": {"a": 5.317, "c": 3.818}, "sites": [["La", "2e", 0, 0.5, 0.5], ["Mn", "1a", 0, 0, 0], ["Ag", "1c", 0.5, 0.5, 0], ["N", "1b", 0, 0, 0.5]], "relaxed_in": "r²SCAN", "starting_structure": "a calculated one from the Alexandria database"}, "ground_state": {"method": "r²SCAN", "program": "dft", "energy_above_hull_meV_per_atom": 3, "magnetic_order": "antiferromagnetic"}, "notes_on_the_results": {"notes": ["By Löwdin's projections, Mn's d orbitals hold 5.51 electrons, and dxy + dx²−y² − (dxz + dyz)/2 − dz² is +0.03, with z along the axis of Vzz. These counts move charge from anions to cations, so they compare only between sites with like neighbours, and to about 0.03 electron. A positive imbalance makes Vzz more positive, but uneven p orbitals, which aren't counted, often outweigh it.", "At La, Ag and N, a coarser mesh of k-points may change the gradient by up to a quarter, or by 0.04 × 10²¹ V/m² where it is small."]}, "run_times": {"this_property": ["r²SCAN single point with electric field gradients, 2 runs (10 atoms, spin-polarised): 15 s (864 k-points) and 29 s (1,792 k-points) on 16 vCPUs (AMD EPYC).", "r²SCAN single point (10 atoms, 512 k-points, spin-polarised): 12 s on 16 vCPUs (AMD EPYC).", "Together these used 15 vCPU-minutes."]}}